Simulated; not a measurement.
{"formula": "Ag2Au3In2", "space_group": "C2/m", "property": "relaxed structure and formation energy", "method": {"name": "r²SCAN", "program": "dft", "known_error": "On alloys and other crystals with few anions or none in our tests, it missed measured formation enthalpies by 0.05 eV per atom and volumes by 1.5% on average. Its competing phases and elements may have used any of our builds. Put on one zero, their energies agreed within 0.13 meV per atom in nine of ten, but about one magnetic run in fifty ended in another state."}, "notes": ["A learned potential took the relaxation's first steps, and DFT finished it. No distortion of lower symmetry was looked for, except any that an order of spins or orbitals brings, so the crystal may be unstable against one.", "The values with spin–orbit coupling rest on a further run, with no atom moved. All the others leave it out.", "The hull is built from a list of measured and predicted phases of these elements, in the same method. Most of those were relaxed by a learned potential and then loosely by DFT, which in a few left the potential's cell as it was.", "In our tests the cohesive energies of 22 transition metals missed by 0.4 eV per atom on average, and a compound carries its elements' errors in proportion.", "The states at the Fermi level are averaged over about 0.1 eV.", "A label such as Au1 counts that element's sites, in the structure's order.", "The formation energy is relative to fcc Ag, fcc Au and tetragonal In.", "Our list of phases has no other structure of this formula, so none was compared."], "values": {"formation_energy_eV_per_atom": -0.113, "energy_above_hull_meV_per_atom": 75, "cohesive_energy_eV_per_atom": 3.09, "band_gap_eV": 0.0, "states_at_fermi_level_per_eV_per_atom": 0.29, "unenhanced_sommerfeld_coefficient_mJ_per_K2_per_mol_of_atoms": 0.67, "density_g_per_cm3": 12.59, "volume_Å3_per_atom": 19.53, "magnetic_order": "none", "formation_energy_with_spin_orbit_eV_per_atom": -0.114, "band_gap_with_spin_orbit_eV": 0.0, "states_at_fermi_level_with_spin_orbit_per_eV_per_atom": 0.29, "dimensions_of_bonding": 3, "is_polar": false, "nearest_neighbours_Å": {"Au–In": 2.77, "Au–Au": 2.85, "Ag–Au": 2.9}, "neighbours": {"Ag": "6 Au (2 at 2.90, 2 at 2.95 and 2 at 2.98 Å), 3 In (1 at 2.91 and 2 at 3.01 Å) and 2 Ag at 3.25 Å", "Au1": "4 Au (2 at 2.85 and 2 at 3.25 Å), 4 In at 2.89 Å and 4 Ag at 2.98 Å [cuboctahedron]", "Au2": "3 In (1 at 2.77 and 2 at 2.87 Å), 4 Au (1 at 2.85, 1 at 2.86 and 2 at 3.25 Å) and 4 Ag (2 at 2.90 and 2 at 2.95 Å)", "In": "5 Au (1 at 2.77, 2 at 2.87 and 2 at 2.89 Å), 3 Ag (1 at 2.91 and 2 at 3.01 Å) and 2 In at 3.25 Å"}, "lowest_mixture_of_other_formulas": [{"formula": "AuIn", "space_group": "Cmcm", "share_of_atoms": 0.571, "formation_energy_eV_per_atom": -0.28, "structure_is_from": "our own calculations"}, {"formula": "Ag3Au", "space_group": "Pm-3m", "share_of_atoms": 0.229, "formation_energy_eV_per_atom": -0.059, "structure_is_from": "the Materials Project"}, {"formula": "Ag4Au3", "space_group": "Immm", "share_of_atoms": 0.2, "formation_energy_eV_per_atom": -0.074, "structure_is_from": "Alexandria"}], "energy_above_that_mixture_meV_per_atom": 75}, "structure": {"cell": {"a": 12.919, "b": 3.254, "c": 7.148, "beta": 114.52}, "sites": [["Ag", "4i", 0.3877, 0, 0.2126], ["Au", "2a", 0, 0, 0], ["Au", "4i", 0.092, 0, 0.4379], ["In", "4i", 0.3033, 0, 0.7669]], "relaxed_in": "r²SCAN", "before_relaxation": {"source": "a calculated one from the Alexandria database", "space_group": "C2/m", "cell": {"a": 12.202, "b": 3.574, "c": 6.904, "beta": 109.27}, "sites": [["Ag", "4i", 0.4082, 0, 0.2477], ["Au", "2a", 0, 0, 0], ["Au", "4i", 0.1078, 0, 0.4368], ["In", "4i", 0.2994, 0, 0.8028]]}}, "notes_on_the_results": {"notes": ["No lower state came from starting with parallel spins."]}, "run_times": {"relaxation_and_ground_state": ["The learned potential PET-MAD, first guess at the structure, which DFT may not use (7 atoms): 15 s on 4 vCPUs (Intel Xeon).", "r²SCAN single point, 4 runs (7 atoms): from 15 s (240 k-points, light settings) to 26 s (240 k-points, spin-polarised, light settings) on 4 vCPUs (Intel Xeon), summing to 89 s.", "r²SCAN single point (7 atoms, 756 k-points): 15 s on 16 vCPUs (Intel Xeon).", "r²SCAN relaxation, 3 runs (7 atoms): from 22 s (324 k-points, 6 steps) to 33 s (288 k-points, 10 steps) on 16 vCPUs (Intel Xeon), summing to 82 s.", "r²SCAN single point with band energies (7 atoms, 384 k-points, bands at 447 k-points): 9 s on 16 vCPUs (AMD EPYC).", "r²SCAN single point with density of states (7 atoms, 144 k-points, 1,152-point k-mesh for the density of states): 6 s on 16 vCPUs (AMD EPYC).", "r²SCAN+SOC single point with density of states (7 atoms, 144 k-points, 1,152-point k-mesh for the density of states): 21 s on 16 vCPUs (AMD EPYC).", "Together these used 42 vCPU-minutes."]}}